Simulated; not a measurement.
{"fragment": "AlCl3", "formula": "AlCl3", "covered_by": "O*, 18 in the cell, or 16.7 a nm²", "face": "RuAl(100)", "about": "Part of a network of reactions for the thermal atomic layer deposition of RuAl on itself. The slab was cut from the crystal at rev-vdW-DF2's lattice (a = 2.993 Å), and is 8.8 Å thick, with its lowest 57% of atoms held and Al outermost. In rev-vdW-DF2 it had the lowest surface energy of 8 endings of 5 low-index faces that aren't polar, each in its smallest cell, at chemical potentials midway between those of the film's equilibria with its two neighbouring solids. In rev-vdW-DF2's tests of this slab with Cl, CO and an adatom, a finer k-mesh than the energies' moved an energy of adsorption by up to 0.02 eV (0.9%), a wider cell (where the site was the same) by 0.02 eV (0.9%), and more held layers by 0.02 eV (1.2%), where the percentages are of those energies' mean size.", "method": "Plane-wave PAW DFT in our DFT code. rev-vdW-DF2 made the structures and vibrations, from starts that learned potentials proposed, and r²SCAN+rVV10, optB88-vdW and RPBE are single points on those structures. optB88-vdW is close kin to rev-vdW-DF2, so their agreement shows little. RPBE has no dispersion, so it binds large fragments too weakly, to the slab and to each other. A star marks what is adsorbed. Energies are electronic, with no zero-point energy unless they say so. PET-MAD ran with D3 dispersion. The slab is Al48Ru36, with its lowest 48 atoms held, in a cell of 1.07 nm² by 27.5 Å, with a dipole correction. Its k-mesh is 2×2 shifted for structures and 3×3 for energies, which are extrapolated from a Gaussian smearing of 0.2 eV. Each energy had a search for lower electronic states. rev-vdW-DF2's also tested for a magnet, and the other methods have spin only where it found one. In a bond or a structure the slab's atoms are marked (s) and the layer's (l), and z is from the slab's highest atom under the layer alone. Atoms count as bonded within 1.22 times the sum of their covalent radii plus 0.1 Å, and hollows of different stacking aren't told apart. Wavenumbers are with the slab held still, so by the reduced mass the stretch of a bond to one of its atoms is too low, by up to about half where that atom is much the lighter. The layer is held still too, so the stretch of a heavy atom's bond to one of its light atoms can be several times too low. The layer's copies are spectators, and whatever the equation names is added to them. Every structure has that same count, which stay whole on the slab but are arranged anew, and its energy is taken against the layer alone, as its own search arranged it, which needn't be the lowest way. What is added can squeeze the spectators into the rest of a small cell, which can cost more than on a wide face at this coverage. Only a metal atom that is added, bare or in a complex, may bond to spectators, and not if one of its ligands is their like. Any other bond to one counts as another species, and so as another step. Whether such a layer would form, or last at a process's temperature, isn't tested here.", "the_layer_alone_in_rev-vdW-DF2": {"copies_by_their_bonds": {"O to 2 Al and 2 Ru": 6, "O to 2 Al": 6, "O to 3 Al and 1 Ru": 6}, "copies_under_a_slab_atom": 6, "it_rebuilds_the_face": "It moves atoms of the slab by up to about 1.1 Å."}, "known_errors": ["Against 9 binding energies of H, O and small molecules on Ru, Rh and Ir, derived from measurements, the mean absolute error was 0.33 eV (29% of the mean size) in rev-vdW-DF2, 0.49 (43%) in r²SCAN+rVV10, 0.33 (29%) in optB88-vdW and 0.29 (25%) in RPBE. In rev-vdW-DF2, all of them were too strong. RPBE's error is mostly that of NH₃ and two alkanes, which it binds too weakly or not at all. In rev-vdW-DF2, 7 differences between them of over 0.2 eV (0.61 on average) were 25% off, and 100% had the right sign. So rev-vdW-DF2 missed our pass mark (0.2 eV and 25%, with differences under 50% off and 85% right in sign). Trends between faces are barely tested. No measured case had a halogen, a precursor or a large ligand, or was on Mo or a compound.", "In all 26 whole reactions that were checked against tabulated enthalpies (of metal halides, carbonyls and RuO₄), all four methods put the way from the gaseous precursor to the film too far uphill, by a mean 1.6 to 1.9 eV a molecule (47% to 57% of the mean size). Their spread doesn't show this error, and how it's shared among the steps is unknown.", "That check is of clean faces. Among spectators only two values were checked, water's binding among O on Ru and CO's barrier to burning among O on Rh (with 0.44 of a layer, against the measured 0.5), and the mean absolute error was 0.18 eV (20% of the mean size) in rev-vdW-DF2, 0.33 (37%) in r²SCAN+rVV10, 0.18 (21%) in optB88-vdW and 0.27 (30%) in RPBE. These are too few for a pass.", "A lower arrangement may exist. A fragment that is no step's reactant has seldom had such a start.", "Of 161 random states and tops on covered faces, a search twice as long from another seed found one lower by over 0.1 eV for 29 (18%), by 1.12 eV at most, and only a higher one for 25. It found one for 1 of the 2 that had none.", "In 14 random cases with no spin in the narrower cells, VASP's r²SCAN+rVV10 gave the saddles' heights over their two ends within 0.008 eV of this program's on average (1.0% of their mean size), and 0.04 eV at worst."], "search": "The learned potential PET-MAD relaxed 112 starts, and then 192 changes to the lowest. The starts brought the free molecule down onto the layer or into a hole in it, or took its poses from the clean face, so a lower form may lie behind a barrier. Some were set aside, as two spectators came within bonding distance (35 starts); one of the slab's atoms left its site (32 starts); it broke up (2 starts); it bonded to a spectator (2 starts). Another learned potential relaxed the lowest again. DFT relaxed 3 of the proposed structures.", "reaction": "AlCl3(g) → AlCl3*", "its_energy_eV": {"covered": {"rev-vdW-DF2": -3.05, "r²SCAN+rVV10": -3.42, "optB88-vdW": -3.21, "RPBE": -1.92, "range": "1.50 eV, 52% of their mean size (0.37 eV without RPBE)", "signs": "agree"}, "clean": {"rev-vdW-DF2": -2.54, "r²SCAN+rVV10": -2.66, "optB88-vdW": -2.57, "RPBE": -1.67}}, "rise_from_the_clean_face_eV": {"rev-vdW-DF2": -0.51, "r²SCAN+rVV10": -0.77, "optB88-vdW": -0.64, "RPBE": -0.25, "range": "0.52 eV, 96% of their mean size (0.26 eV without RPBE)", "signs": "agree"}, "in_rev-vdW-DF2": {"bonded": "Al to 1 Al; Cl to 1 Al; Al to a spectator's O", "bonded_on_the_clean_face": "Al to 4 Al and 1 Ru; Cl to 1 Al (×3)", "bonds_to_the_slab_Å": {"Al1–Al(s)": [3.09], "Cl4–Al(s)": [2.27]}, "own_bonds_Å": {"Al1–Cl2": 2.09, "Al1–Cl3": 2.13, "Al1–Cl4": 2.33}, "bader_charge_e": 0.03, "bader_charges_e": {"Al1": 2.43, "Cl2": -0.79, "Cl3": -0.79, "Cl4": -0.82}, "work_function_eV": {"the_layer_alone": 5.92, "with_it": 6.04}, "to_the_nearest_spectators_Å": ["Al1–O(l) 1.77", "Cl4–O(l) 3.14", "Cl4–O(l) 3.14"], "structure_Å": "Al1 0.00 0.00 2.61; Cl2 -1.21 1.03 3.97; Cl3 0.94 -1.84 3.09; Cl4 1.83 1.37 2.19; Al(s) 0.12 -1.38 -0.15; Al(s) 2.91 0.68 0.31; O(l) -0.71 -0.24 1.01; O(l) 3.16 2.26 -0.52; O(l) 1.65 -0.33 -0.44"}, "notes": ["AlCl3* is bound differently on the clean face (Al to 4 Al and 1 Ru; Cl to 1 Al (×3)), so the two faces' values are of unlike states."], "doubts": ["Some of these results are doubtful; see the notes after them."], "notes_on_the_results": {"doubts": ["AlCl3*, with the layer, moves an atom of the slab by about 1.7 Å, so it doesn't simply lie on the face as that was cut.", "On PET-MAD 18 of 112 starts of AlCl3* broke up, so it may split where it reaches the slab, as most of those starts put it in a ready hole in the layer. Its state is only the lowest that stayed whole."]}, "run_times": ["a search for a fragment's layers with the learned potential PET-MAD (109 atoms): 3,048 s on 16 vCPUs (AMD EPYC).", "anneals by molecular dynamics, and relaxations with a learned potential, and not DFT (102 atoms): 70 s on one shared H100.", "relaxations with a learned potential, and not DFT, 2 runs (102 to 106 atoms): 1 s each on one shared H100.", "rev-vdW-DF2 relaxation of a slab in our DFT code, 5 runs (102 to 106 atoms): 47 to 300 s each on 16 vCPUs (AMD EPYC).", "rev-vdW-DF2 single point on a slab in our DFT code, with a search for lower electronic states, 6 runs (102 to 106 atoms): 24 to 845 s each on 16 vCPUs (AMD EPYC, Intel Xeon).", "a search for a fragment's poses with the learned potential PET-MAD (88 atoms): 437 s on 16 vCPUs (AMD EPYC).", "a search for a fragment's poses among spectators with the learned potential PET-MAD (106 atoms): 1,462 s on 16 vCPUs (Intel Xeon).", "r²SCAN+rVV10 single point on a slab in our DFT code, with a search for lower electronic states, 3 runs (102 to 106 atoms): 177 to 321 s each on 16 vCPUs (Intel Xeon).", "optB88-vdW single point on a slab in our DFT code, with a search for lower electronic states, 3 runs (102 to 106 atoms): 43 to 163 s each on 16 vCPUs (AMD EPYC, Intel Xeon).", "RPBE single point on a slab in our DFT code, with a search for lower electronic states, 3 runs (102 to 106 atoms): 34 to 71 s each on 16 vCPUs (AMD EPYC, Intel Xeon).", "rev-vdW-DF2 force constants of an adsorbate by finite differences in our DFT code (106 atoms): 1,018 s on 16 vCPUs (Intel Xeon)."]}